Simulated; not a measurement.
{"step": "BF* → B* + F*", "face": "Ru(0001)", "about": "Part of a network of reactions for the thermal atomic layer deposition of Ru on itself. The slab was cut from the crystal at rev-vdW-DF2's lattice (a = 2.711, c = 4.276 Å), and is 6.4 Å thick, with its lowest 50% of atoms held. In rev-vdW-DF2's tests of this slab with Cl, CO and an adatom, a finer k-mesh than the energies' moved an energy of adsorption by up to 0.01 eV (0.5%), a wider cell (where the site was the same) by 0.01 eV (0.6%), and more held layers by 0.07 eV (3.3%), where the percentages are of those energies' mean size.", "method": "Plane-wave PAW DFT in our DFT code. rev-vdW-DF2 made the structures and vibrations, from starts that learned potentials proposed, and r²SCAN+rVV10, optB88-vdW and RPBE are single points on those structures. optB88-vdW is close kin to rev-vdW-DF2, so their agreement shows little, and RPBE has no dispersion, so it binds large fragments too weakly. A star marks what is adsorbed. Each fragment is alone in its cell on a clean face, where a film that grows is crowded and rough. Energies are electronic, with no zero-point energy unless they say so. The slab is Ru64, with its lowest 32 atoms held, in a cell of 1.02 nm² by 22.5 Å, with a dipole correction. Its k-mesh is 2×2 shifted for structures and 3×3 shifted for energies, which are extrapolated from a Gaussian smearing of 0.2 eV. Each energy had a search for lower electronic states. rev-vdW-DF2's also tested for a magnet, and the other methods have spin only where it found one. Wavenumbers are with the slab held still, so by the reduced mass the stretch of a bond to one of its atoms is too low, by up to about half where that atom is much the lighter. Reactants and products are each at their lowest found, and apart, from runs that aren't among those timed here. Atoms count as bonded within 1.22 times the sum of their covalent radii plus 0.1 Å, and hollows of different stacking aren't told apart.", "search": "The learned potential PET-MAD began 18 scans and 40 guesses with the bonds half made, and refined the lowest, which it also tried at 24 other places. Another learned potential climbed from 32 copies of the lowest tops. DFT tried 2 of the lowest paths, and a lower one may exist. Moves between sites and conformers are taken to be faster than the step. One calculator jumped between all these structures, which is the likely cause of any warning on its trajectory's energy.", "known_errors": ["Against 15 barriers of small molecules on Ru, Rh, Ir and NiAl, derived from measurements (three are those of functionals that match molecular beams, one of them RPBE), the mean absolute error was 0.41 eV (46% of the mean size) in rev-vdW-DF2, 0.50 (55%) in r²SCAN+rVV10, 0.35 (39%) in optB88-vdW and 0.16 (18%) in RPBE. On average rev-vdW-DF2 put the 7 from the gas 0.56 eV (77%) too low, the 5 splittings on the surface 0.29 eV (31%) too low and the 3 recombinations 0.28 eV (22%) too high. In rev-vdW-DF2, 29 differences between them of over 0.2 eV (0.87 on average) were 58% off, and 86% had the right sign. So rev-vdW-DF2 missed our pass mark (0.2 eV and 25%, with differences under 50% off and 85% right in sign). RPBE met it. Trends between faces are barely tested. No measured case had a halogen, a precursor or a large ligand, or was on Mo or a silicide.", "A random 162 steps were searched again on PET-MAD alone, about three times as hard and from another seed. In rev-vdW-DF2 its top was over 0.1 eV lower (about 14% of a typical barrier) in 24, and that much higher in 11. Only 10 of the lower ones were converged saddles that lead to the products, and those were at most 0.5 eV lower.", "As a test of the program alone, VASP made r²SCAN+rVV10 single points on the same structures for 1099 steps of smaller fragments without spin. Its barriers differed from our DFT code's by a mean 0.004 eV (0.6% of their mean size), and by at most 0.03."], "outcome": "The top is a saddle that was converged on DFT's forces, with a negative curvature along its mode. DFT relaxations from its two sides gave the structures before and after it. Those could stop at 0.05 eV/Å, so either may be a shelf and no true minimum.", "top_above_the_reactants_eV": {"rev-vdW-DF2": 1.99, "r²SCAN+rVV10": 1.96, "optB88-vdW": 1.99, "RPBE": 2.09, "range": "0.13 eV, 6% of their mean size (0.03 eV without RPBE)"}, "reaction_energy_eV": {"rev-vdW-DF2": 1.33, "r²SCAN+rVV10": 1.19, "optB88-vdW": 1.33, "RPBE": 1.51, "range": "0.32 eV, 24% of their mean size (0.14 eV without RPBE)", "signs": "agree"}, "rates": {"about": "By transition-state theory, at kT/h over the highest in free energy of the top and the two sides, with no tunnelling, diffusion or count of equivalent paths. Where two fragments meet, a constant is per site, and is to be multiplied by both coverages. The adsorbate's atoms vibrate harmonically on a rigid slab, with imaginary modes and those under 50 cm⁻¹ raised to that, which understates the entropy of what is loosely bound.", "°C": [200, 300, 400], "forward": {"rev-vdW-DF2_zero_point_change_to_the_top_eV": -0.03, "rev-vdW-DF2_prefactor_over_the_top_at_300_°C_per_s": "3.4e+12", "log10_rate_constant_per_s": {"rev-vdW-DF2": [-8.3, -4.7, -2.1], "r²SCAN+rVV10": [-8.0, -4.4, -1.8], "optB88-vdW": [-8.3, -4.7, -2.1], "RPBE": [-9.5, -5.6, -2.9], "range": [1.5, 1.2, 1.1], "range_without_RPBE": [0.3, 0.3, 0.3]}}, "backward": {"rev-vdW-DF2_zero_point_change_to_the_top_eV": -0.01, "rev-vdW-DF2_prefactor_over_the_top_at_300_°C_per_s": "4.9e+12", "log10_rate_constant_per_s": {"rev-vdW-DF2": [5.8, 7.0, 7.9], "r²SCAN+rVV10": [4.6, 6.0, 7.0], "optB88-vdW": [5.8, 7.0, 7.9], "RPBE": [6.6, 7.6, 8.4], "range": [2.0, 1.6, 1.4], "range_without_RPBE": [1.2, 1.0, 0.9]}}}, "in_rev-vdW-DF2": {"apart": {"BF*": "B to 3 Ru", "B*": "B to 3 Ru", "F*": "F to 3 Ru"}, "along_the_path": {"before": {"eV_against_the_top_on_the_structures_mesh": -2.0, "parting_B1–F2_Å": 1.32, "bonded": "B to 3 Ru"}, "top": {"eV_against_the_top_on_the_structures_mesh": 0.0, "parting_B1–F2_Å": 2.22, "bonded": "B to 3 Ru; F to 1 Ru"}, "after": {"eV_against_the_top_on_the_structures_mesh": -0.55, "parting_B1–F2_Å": 3.38, "bonded": "B to 3 Ru; F to 3 Ru"}}, "at_the_top": {"bonds_to_the_slab_Å": {"B1–Ru(s)": [1.99, 1.99, 2.11], "F2–Ru(s)": [2.03]}, "bader_charge_e": -0.45, "bader_charges_e": {"B1": 0.17, "F2": -0.62}, "work_function_eV": {"clean": 5.3, "with_it": 5.67}, "d_band_centre_of_the_bonded_atoms_when_clean_eV": -1.46, "largest_move_of_a_slab_atom_Å": 0.13, "wavenumbers_cm-1": "192i 77 322 434 491 532", "structure_Å": "B1 0.00 0.00 1.21; F2 -0.01 2.04 2.06; Ru(s) -1.46 -0.73 0.06; Ru(s) 1.45 -0.73 0.06; Ru(s) 0.00 1.76 0.05"}}, "run_times": ["a search for a fragment's poses with the learned potential PET-MAD (66 atoms): 115 s on 16 vCPUs (Intel Xeon).", "a search for a step's saddles with the learned potential PET-MAD (66 atoms): 517 s on 16 vCPUs (Intel Xeon).", "rev-vdW-DF2 search for a saddle and its ends in our DFT code, with the learned potential PET-MAD choosing the steps (66 atoms): 482 s on 16 vCPUs (AMD EPYC).", "rev-vdW-DF2 relaxation of a slab in our DFT code (64 atoms): 29 s on 16 vCPUs (AMD EPYC).", "rev-vdW-DF2 single point on a slab in our DFT code, with a search for lower electronic states, 3 runs (64 to 66 atoms): 16 to 585 s each on 16 vCPUs (AMD EPYC, Intel Xeon).", "r²SCAN+rVV10 single point on a slab in our DFT code, with a search for lower electronic states, 2 runs (64 to 66 atoms): 130 to 186 s each on 16 vCPUs (AMD EPYC, Intel Xeon).", "optB88-vdW single point on a slab in our DFT code, with a search for lower electronic states, 2 runs (64 to 66 atoms): 32 to 46 s each on 16 vCPUs (AMD EPYC).", "RPBE single point on a slab in our DFT code, with a search for lower electronic states, 2 runs (64 to 66 atoms): 24 to 96 s each on 16 vCPUs (AMD EPYC, Intel Xeon).", "searches for saddles and their ends with a learned potential, and not DFT (66 atoms): 21 s on one shared H100.", "rev-vdW-DF2 force constants of an adsorbate by finite differences in our DFT code (66 atoms): 219 s on 16 vCPUs (Intel Xeon)."]}